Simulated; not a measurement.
{"formula": "CoP3", "space_group": "Im-3", "property": "the thermal expansion, the Grüneisen parameter, and the volume and bulk modulus when warm", "method": {"name": "quasi-harmonic phonons, starting from the crystal as relaxed in r²SCAN", "program": "The DFT code; the learned potential PET-OMAD; the learned potential PET-MAD; the learned potential PET-OMat", "settings": {"functional": "PBEsol", "axes": false}, "run_in": "PBEsol", "by_quantity": ["bulk modulus: PBEsol, Reuss's bound at 300 K, on the crystal relaxed again in that", "Grüneisen parameter, linear thermal expansion: PBEsol, quasi-harmonic to first order, at 300 K, on the crystal relaxed again in that", "heat capacity: PBEsol, quasi-harmonic to first order, at constant pressure, with the electrons' part, if any, at 300 K, on the crystal relaxed again in that", "mean linear thermal expansion: PBEsol, quasi-harmonic to first order, on the crystal relaxed again in that"], "in_general": "Phonons at a few wavevectors are calculated with the crystal pulled and pushed, after relaxing it in the chosen functional. Grüneisen's relation gives the expansion, at the volume of 0 K. Further anharmonicity and magnetic disorder are left out. For 50 simple crystals at 300 K, PBEsol and r²SCAN were typically 5–10% off measurement, and one time in ten a quarter off (Adachi, 2009; Corruccini and Gniewek, 1961; others). The DFT code gives the forces and stresses. Our own scripts take the compliance and the phonons by finite differences, and sum over the modes. Learned potentials, on structures that they relaxed, usually guide the choice of wavevectors and swelling.", "caveats": ["Learned potentials only chose its wavevectors and screened its stability.", "This first-order formula was chosen here over the full quasi-harmonic one because it matched measured expansions better, and this crystal may have been among those compared."]}, "values": {"mean_linear_thermal_expansion_at_300_K_by_PBEsol_in_10⁻⁶/K": 5.5, "mean_linear_thermal_expansion_from_300_to_1000_K_by_PBEsol_in_10⁻⁶/K": 6.6, "mean_Grüneisen_parameter_at_300_K_by_PBEsol": 1.14, "thermal_pressure_coefficient_at_300_K_by_PBEsol_in_MPa/K": 2.71, "Reuss_bulk_modulus_at_300_K_by_PBEsol_in_GPa": "161.7 (and 166.8 at 0 K without vibrations)", "heat_capacity_at_constant_pressure_at_300_K_by_PBEsol_in_J/(K·mol_of_atoms)": 20.2, "volume_at_300_K_with_vibrations_by_PBEsol_in_Å³_per_atom": "14.05 (and 13.93 without them)", "mean_linear_thermal_expansion_at_300_K_in_the_full_quasi-harmonic_approximation_by_PBEsol_in_10⁻⁶/K": 5.6, "share_of_the_positive_part_of_the_expansion_at_300_K_that_modes_with_a_negative_Grüneisen_parameter_cancel_by_PBEsol_in_%": 0}, "structure": {"cell": {"a": 7.69}, "sites": [["Co", "8c", 0.25, 0.25, 0.25], ["P", "24g", 0, 0.1455, 0.3479]], "relaxed_in": "r²SCAN", "starting_structure": "a measured one from the Crystallography Open Database"}, "notes_on_the_results": {"notes": ["Thermal expansion, quasi-harmonic to first order, in the DFT code with PBEsol, after relaxing the crystal again in that method, to 13.93 Å³ per atom. The calculation is without spin, as the crystal had no moments in r²SCAN. The phonons are frozen waves at one special wavevector, in a supercell of 32 atoms, with the crystal pulled and pushed by up to 0.8%. The wavevectors were chosen by the learned potentials PET-OMAD and PET-MAD, which give 5.3 and 6.5 × 10⁻⁶/K for the mean coefficient, on structures that the potentials relaxed and DFT didn't. In our tests such a set typically missed a denser one's mean coefficient by 1%, and one time in ten by 4%.", "At 300 K the mean linear coefficient is 5.5 × 10⁻⁶/K. The mean coefficient is 1.3 at 100 K, 4.2 at 200 K, 6.2 at 400 K, 6.5 at 500 K, 6.8 at 700 K, 7.0 at 1000 K and 7.0 at 1300 K, and averages 6.6 from 300 to 1000 K. The modes and the stiffness are kept as at 0 K, so a real crystal's coefficient usually rises further when hot.", "At 300 K the coefficient is the mean Grüneisen parameter, 1.14, times the heat capacity, 2.38 J/(K cm³), over three times the bulk modulus, 163.3 GPa by Reuss's bound, all at the volume that zero-point motion gives at 0 K. The first two multiply to the thermal pressure coefficient, by which the pressure rises at fixed volume: 2.71 MPa/K. The full quasi-harmonic approximation, which lets the crystal soften as it swells and here, as a simplification, takes each frequency as a straight line in the strain, gives 5.6 × 10⁻⁶/K, which is no surer.", "The lowest third of the modes, at 214 cm⁻¹ on average and with 67% of their kinetic energy on P, have a Grüneisen parameter of 0.64, and add 1.2 × 10⁻⁶/K to the mean coefficient. For the middle third (346 cm⁻¹, 77% on P) those are 1.33 and 2.1, and for the highest (436 cm⁻¹, 82% on P) 1.57 and 2.2. In our test, a finer set of wavevectors typically moved such a parameter by under 0.1, but by up to 0.4, and a frequency by up to 6%. Modes with a negative Grüneisen parameter cancel under 1% of what the rest adds.", "Zero-point motion changes the static crystal's volume by +0.56%, and warming to 300 K by a further +0.24%, which makes 14.05 Å³ per atom. That takes the bulk modulus from the static crystal's 166.8 GPa to 161.7. The heat capacity at 300 K is 20.1 J/(K·mol of atoms) at constant volume, and 20.2 at constant pressure.", "The calculated modes' frequencies follow, in cm⁻¹ at the volume of 0 K, with each one's Grüneisen parameter under an even pressure in brackets. At N: 138 (0.46), 139 (0.49), 148 (0.47), 165 (0.70), 187 (−0.03), 207 (1.27), 213 (0.64), 223 (0.62), 230 (0.41), 236 (0.33), 240 (0.65), 250 (1.12), 250 (0.73), 255 (1.23), 272 (0.29), 274 (0.98), 279 (1.35), 286 (1.04), 287 (1.00), 298 (0.93), 322 (1.57), 329 (1.08), 334 (1.13), 343 (1.39), 367 (1.48), 374 (1.44), 374 (1.37), 382 (1.68), 387 (1.48), 389 (1.61), 392 (1.40), 399 (1.41), 399 (1.66), 407 (1.64), 408 (1.77), 408 (1.68), 414 (1.78), 422 (1.83), 425 (1.65), 431 (1.71), 444 (1.41), 454 (1.51), 456 (1.34), 456 (1.54), 460 (1.31), 461 (1.33), 461 (1.57), 465 (1.37).", "In DFT the crystal is stable at the wavevectors that were calculated, near the volume that zero-point motion gives it, and hasn't been tested elsewhere. The electrons are smeared by 0.25 eV, which can hide an instability that comes from states near the Fermi level. The crystal is stable throughout the zone in the learned potentials PET-OMAD, PET-MAD and PET-OMat, on structures that the potentials relaxed and DFT didn't. Left out are defects, melting and other changes of phase, and any anharmonicity beyond the modes' shift with strain."], "on_the_method": {"caveats": ["The wavevectors were chosen by the learned potentials PET-OMAD and PET-MAD, which give 5.3 and 6.5 × 10⁻⁶/K for the mean coefficient, on structures that the potentials relaxed and DFT didn't. In our tests such a set typically missed a denser one's mean coefficient by 1%, and one time in ten by 4%.", "For the middle third (346 cm⁻¹, 77% on P) those are 1.33 and 2.1, and for the highest (436 cm⁻¹, 82% on P) 1.57 and 2.2. In our test, a finer set of wavevectors typically moved such a parameter by under 0.1, but by up to 0.4, and a frequency by up to 6%."]}}, "run_times": {"this_calculation": ["PBEsol single point, 12 runs (16 atoms): from 2 s (4×4×4 k-mesh) to 5 s (8×8×8 k-mesh) on 4 vCPUs (AMD EPYC), summing to 37 s.", "PBEsol single point, 26 runs (32 atoms, 75 k-points): 13 to 32 s each on 16 vCPUs, summing to 7.4 min.", "PBEsol relaxation (16 atoms, 6×6×6 k-mesh, 5 steps): 16 s on 4 vCPUs (AMD EPYC).", "The learned potential PET-OMAD, relaxation, and quasi-harmonic phonons in supercells (16-atom unit cell): 61 s on 4 vCPUs (Intel Xeon).", "The learned potential PET-MAD, relaxation, and quasi-harmonic phonons in supercells (16-atom unit cell): 68 s on 4 vCPUs (Intel Xeon).", "The learned potential PET-OMat, relaxation, and quasi-harmonic phonons in supercells (16-atom unit cell): 65 s on 4 vCPUs (Intel Xeon).", "Together these used 2.2 vCPU-hours."]}}